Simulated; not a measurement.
{"formula": "La2RhAl4Ge2", "space_group": "I4/mmm", "property": "relaxed structure and formation energy", "method": {"name": "r²SCAN", "program": "dft", "known_error": "On alloys and other crystals with few anions or none in our tests, it missed measured formation enthalpies by 0.05 eV per atom and volumes by 1.5% on average. Its competing phases and elements may have used any of our builds. Put on one zero, their energies agreed within 0.13 meV per atom in nine of ten, but about one magnetic run in fifty ended in another state."}, "notes": ["A learned potential took the relaxation's first steps, and DFT finished it. No distortion of lower symmetry was looked for, except any that an order of spins or orbitals brings, so the crystal may be unstable against one.", "In our tests the cohesive energies of 22 transition metals missed by 0.4 eV per atom on average, and a compound carries its elements' errors in proportion.", "The states at the Fermi level are averaged over about 0.1 eV.", "The formation energy is relative to double hcp La, fcc Rh, fcc Al and diamond Ge.", "Our list of phases has no other structure of this formula, so none was compared."], "values": {"formation_energy_eV_per_atom": -0.826, "energy_above_hull_meV_per_atom": 3, "cohesive_energy_eV_per_atom": 4.76, "band_gap_eV": 0.0, "states_at_fermi_level_per_eV_per_atom": 0.34, "unenhanced_sommerfeld_coefficient_mJ_per_K2_per_mol_of_atoms": 0.81, "density_g_per_cm3": 5.61, "volume_Å3_per_atom": 20.83, "magnetic_order": "antiferromagnetic", "kind_of_order_is_decided_in_this_method": true, "net_moment_μB_per_formula_unit": 0.0, "dimensions_of_bonding": 3, "is_polar": false, "nearest_neighbours_Å": {"Rh–Al": 2.52, "Al–Ge": 2.8, "La–Ge": 3.1}, "neighbours": {"La": "5 Ge (4 at 3.10 and 1 at 3.31 Å) and 4 Al at 3.23 Å", "Rh": "8 Al at 2.52 Å [cube]", "Al": "2 Rh at 2.52 Å, 5 Al (1 at 2.64 and 4 at 3.04 Å), 2 Ge at 2.80 Å and 2 La at 3.23 Å", "Ge": "4 Al at 2.80 Å and 5 La (4 at 3.10 and 1 at 3.31 Å)"}, "shortest_distances_of_other_pairs_Å": {"La–Rh": 3.74}, "lowest_mixture_of_other_formulas": [{"formula": "LaAlGe", "space_group": "I4_1md", "share_of_atoms": 0.667, "formation_energy_eV_per_atom": -0.803, "structure_is_from": "the Materials Project"}, {"formula": "Rh2Al5", "space_group": "P6_3/mmc", "share_of_atoms": 0.259, "formation_energy_eV_per_atom": -0.797, "structure_is_from": "the Materials Project"}, {"formula": "RhAl", "space_group": "Pm-3m", "share_of_atoms": 0.074, "formation_energy_eV_per_atom": -1.167, "structure_is_from": "the Materials Project"}], "energy_above_that_mixture_meV_per_atom": 3}, "structure": {"cell": {"a": 4.293, "c": 20.346}, "sites": [["La", "4e", 0, 0, 0.1838], ["Rh", "2a", 0, 0, 0], ["Al", "8g", 0, 0.5, 0.065], ["Ge", "4e", 0, 0, 0.3466]], "relaxed_in": "r²SCAN", "before_relaxation": {"source": "a guess, made by putting other elements into another crystal's structure, and relaxing or resizing it with learned potentials", "space_group": "I4/mmm", "cell": {"a": 4.3, "c": 20.488}, "sites": [["La", "4e", 0, 0, 0.182], ["Rh", "2a", 0, 0, 0], ["Al", "8g", 0, 0.5, 0.0651], ["Ge", "4e", 0, 0, 0.3453]]}}, "notes_on_the_results": {"notes": ["The hull is built from a list of measured and predicted phases of these elements, in the same method. Most of those were relaxed by a learned potential and then loosely by DFT, which in a few left the potential's cell as it was. Unlike the crystal, the competing phases and elements weren't searched for opposed orders of spins that no one atom holds, which could lower some of them.", "The relaxed crystal is itself among the listed phases, one built by analogy with a form of Gd₂CoAl₄Ge₂.", "Each spin is spread over several atoms or lies between them. The spin density's absolute value adds up to 0.87 μB per formula unit, and the moments within atomic spheres, without their signs, to 0.26. The state that counts as parallel spins has a net moment of 0.70 μB per formula unit. DFT often gives a metal weak moments that the real one lacks, so this one's may not be real."]}, "run_times": {"relaxation_and_ground_state": ["The learned potential PET-MAD, first guess at the structure, which DFT may not use (9 atoms): 9 s on 4 vCPUs (AMD EPYC).", "r²SCAN single point, 10 runs: from 7 s (9 atoms, 243 k-points, light settings) to 29 s (18 atoms, 100 k-points, spin-polarised, light settings) on 4 vCPUs (AMD EPYC), summing to 2.5 min.", "r²SCAN single point, 2 runs (18 atoms, 100 k-points, spin-polarised, light settings): 13 to 21 s each on 16 vCPUs (AMD EPYC).", "r²SCAN relaxation, 3 runs (9 atoms): from 7 s (243 k-points, 6 steps) to 20 s (512 k-points, spin-polarised, 4 steps) on 16 vCPUs (AMD EPYC), summing to 41 s.", "r²SCAN single point, 13 runs (spin-polarised): from 19 s (9 atoms, 100 k-points, light settings) to 5.3 min (18 atoms, 256 k-points) on 4 vCPUs (Intel Xeon), summing to 18 min.", "r²SCAN single point with band energies (18 atoms, 256 k-points, bands at 77 k-points, spin-polarised): 2.9 min on 4 vCPUs (Intel Xeon).", "Together these used 1.9 vCPU-hours."]}}